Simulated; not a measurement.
{"formula": "Y4Ni3Al", "space_group": "Pmm2", "property": "surface energy and work function", "of": {"face": "(0 1 0)", "terminations": ["Y2NiAl, with Y2Ni2 at 2.15 Å beneath it as cut", "Y2Ni2, with Y2NiAl at 2.15 Å beneath it as cut"]}, "method": {"name": "r²SCAN on a slab", "program": "dft", "known_error": "In our r²SCAN tests, work functions were 0.2 eV too low on average and up to 0.7 (37 faces of 16 crystals), and five elements' mean surface energies within 21% of measurement; compounds' are untested."}, "notes": ["The slab has no spin, so any moment that Ni would take up at the face is left out.", "The surface stress is rough: in our test on one face of a metal, it went from 0.8 to 1.9 N/m with the mesh and the thickness.", "The cut breaks 15.2 Y–Ni (2.95 to 3.01 Å), 12.6 Y–Y (3.48 to 3.70 Å), 5.1 Y–Al (3.00 Å), 2.5 Ni–Al (2.55 Å) and 2.5 Ni–Ni (2.55 Å) bonds per nm², for the two new faces together.", "The slab's two sides differ, so its energy and stress are their means, and any pair of numbers is in the order of the terminations.", "The slab is bare and stoichiometric. A learned potential (PET-OMat) chose its cut and starting positions, from which r²SCAN relaxed it, with its middle held. A reconstruction may have been missed, and no other thickness was tried."], "structure": {"cell": {"a": 3.795, "b": 4.3, "c": 10.414}, "sites": [["Y", "1a", 0, 0, 0], ["Y", "1b", 0, 0.5, 0.3045], ["Y", "1c", 0.5, 0, 0.5129], ["Y", "1d", 0.5, 0.5, 0.7757], ["Ni", "1a", 0, 0, 0.7096], ["Ni", "1b", 0, 0.5, 0.5788], ["Ni", "1c", 0.5, 0, 0.2162], ["Al", "1d", 0.5, 0.5, 0.0845]], "relaxed_in": "r²SCAN", "starting_structure": "a calculated one from the Alexandria database", "slab": {"atoms": 24, "thickness_A": 12.9, "surface_cell": {"a": 3.8, "b": 10.41, "gamma": 90.0}}}, "values": {"mean_surface_energy_J_per_m2": 1.3, "work_function_eV": [3.56, 3.17], "mean_tensile_surface_stress_averaged_over_directions_N_per_m": 0.7, "outer_atoms_move_out_from_slab_middle_A": [{"Y": -0.16, "Ni": -0.38, "Al": 0.21}, {"Y": {"least": -0.11, "greatest": 0.06}, "Ni": -0.29}]}, "ground_state": {"method": "r²SCAN", "program": "dft", "energy_above_hull_meV_per_atom": 58, "magnetic_order": "none"}, "run_times": {"this_property": ["The learned potential PET-OMat, first guess at the structure, which DFT may not use (8 atoms): 10 s on 4 vCPUs (Intel Xeon).", "The learned potential PET-OMat, screening and relaxations of candidate slabs, 3 runs (at most 112 atoms): from 32 s (1 face) to 3.7 min (12 faces) on 16 vCPUs (AMD EPYC), summing to 5.0 min.", "r²SCAN relaxation in a fixed cell, 5 runs (cell with vacuum): from 28 s (16 atoms, 90 k-points, 5 steps) to 2.3 min (24 atoms, 40 k-points, 6 steps) on 16 vCPUs, summing to 5.1 min.", "r²SCAN single point, 8 runs: from 17 s (8 atoms, 1,365 k-points) to 55 s (8 atoms, 1,275 k-points) on 16 vCPUs, summing to 4.8 min.", "Together these used 4.0 vCPU-hours.", "These runs were for 5 cuts of its faces together."]}}